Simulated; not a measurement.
{"formula": "Bi4Ge3O12", "space_group": "I-43d", "property": "point defect", "of": {"defect": "Sb on Ge's site"}, "method": {"name": "HSE06 supercell at one k-point, with the atoms held where r²SCAN left them after a search in PBEsol, and corrected for its size", "program": "VASP 6.6.1, with our DFT code for the band gap and the permittivities, and pydefect 0.10.1 for the correction", "known_error": "Twenty donors' levels were 0.13 eV from measured ones on average, but the eight deeper than 0.1 eV were 0.3 off and the worst 1.2."}, "notes": ["Charges from +1 to −1 were calculated, in a supercell of 76 atoms whose images lie 10.5 Å apart. There, at one k-point, VASP relaxed eight defect structures with PBEsol, and then, with r²SCAN, the best at each charge that the defect held. A relaxation stops, often at its first step in the second functional, once it is predicted to gain under 4 meV more in the first or 8 meV in the second, and that gain is counted. One that runs out of steps may have up to 50 meV left. The size correction (after Kumagai and Oba) uses a static permittivity of 15.5.", "Only the nearest neighbours are listed, so longer bonds may be left out.", "In such a compound of Bi, HSE06's gap may be too wide as well as too narrow, and the levels' depths err with it.", "The remaining notes are on the crystal's structure and ground state.", "With spin–orbit coupling a gap in r²SCAN is usually too narrow, so it needn't be nearer the real one than the gap without."], "caution": "The crystal's structure or ground state is in some doubt; see the notes after the results.", "structure": {"cell": {"a": 10.543}, "sites": [["Bi", "16c", 0.0865, 0.0865, 0.0865], ["Ge", "12a", 0.375, 0, 0.25], ["O", "48e", 0.0383, 0.1238, 0.6804]], "relaxed_in": "r²SCAN", "starting_structure": "a measured one from the Crystallography Open Database"}, "values": {"host_band_gap_eV": 4.96, "stable_charges": [1, -1], "transition_levels": [{"charges": "+1/-1", "above_valence_band_eV": 2.66, "below_conduction_band_eV": 2.3}]}, "ground_state": {"method": "r²SCAN", "program": "our DFT code", "energy_above_hull_meV_per_atom": 0, "magnetic_order": "none"}, "notes_on_the_results": {"notes": ["VASP then ran HSE06 on three of the defect's structures and on the perfect cell, with the atoms held. Those are the states that were stable in r²SCAN or might become so, and the hybrid hasn't tested any other charge. The valence-band top is the perfect cell's highest level, moved by r²SCAN's step from its k-point to the true top, and the gap of 5.0 eV is HSE06's by our DFT code. These values leave out spin–orbit coupling, which narrows the ground state's gap by 0.47 eV.", "As the Fermi level rises through the gap, the defect's charge goes from +1 to −1. (+1/−1) lies 2.66 eV above the valence-band top and 2.30 eV below the conduction-band bottom. It takes more than one electron at once (negative U), and there the charge 0 lies 0.49 eV higher.", "Counting from the valence-band top, the study from r²SCAN's energies, in the same gap, has (+1/−1) at 2.56 eV.", "At a charge of +1, it has 4 O at 1.88 Å, where Ge had 4 O at 1.75 Å. At a charge of −1, it has 3 O at 1.96 Å, where Ge had 4 O at 1.75 Å, and lies 0.4 Å off the site, and one O atom has moved 1.4 Å away from the defect's site.", "The remaining notes are on the crystal's structure and ground state.", "The ground state's band edges weren't searched for again with spin–orbit coupling, so its gap with that may be too wide.", "Without spin–orbit coupling, a wide gap in r²SCAN of an oxide of Bi is typically within about 10% of the measured edge of absorption."]}, "run_times": {"this_property": ["Our DFT code, HSE06 single point with band energies (38 atoms, 2×2×2 k-mesh, bands at 2 k-points): 2.6 min on 16 vCPUs (Intel Xeon).", "Our DFT code, r²SCAN single point with band energies (38 atoms, 32 k-points, bands at 4 k-points): 48 s on 4 vCPUs (Intel Xeon).", "Our DFT code, r²SCAN DFPT Γ-point phonons, permittivity and Born charges with their ground state (38 atoms, 3×3×3 k-mesh): 12 min on 16 vCPUs (Intel Xeon).", "pydefect, finite-size charge corrections, 9 runs: 2 to 3 s each on 4 vCPUs (Intel Xeon), summing to 20 s.", "Its runs, timed or not, include those on the perfect crystal, and the semilocal search for the defect's structures."]}}